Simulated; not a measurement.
{"material": "amorphous In₄₁Sn₃₀Mg₁₇Ge₁₂ oxide", "family": "amorphous oxide semiconductors", "design": {"base": "In", "second": "Mg", "second_percent": 17, "third": "Sn", "third_percent": 30, "fourth": "Ge", "fourth_percent": 12}, "nominal_atomic_percent": {"Ge": 4.57, "In": 15.62, "Mg": 6.48, "O": 61.9, "Sn": 11.43}, "method": "One cell of this glass, which learned potentials quenched from the melt and DFT then relaxed. One cell's values scatter about the glass's. Springs kept the hot anions from pairing. So fast a quench leaves more disorder than a real glass has, and the composition may really crystallise or unmix. VASP then calculated the cells in r²SCAN+rVV10 at one k-point, without spin. A cell counts as relaxed if no force is over 0.15 eV/Å. A learned potential proposes how the ions follow a strain or a field, and directions in which it slides are pinned. That can leave one cell's modulus a fifth too high. The moduli are Voigt's averages, an upper bound. Neighbours are counted within 1.32 times the cation's usual distance to its three nearest anions, and their means are over the cations. The mean bond length averages each kind of bond's median. The formation energy is from the elements' crystals and molecules, whose runs had their own cutoff and k-meshes, with no correction. The electrons' responses are plain r²SCAN's. ε∞ is from our DFT code, by perturbation theory on a 3×3×3 mesh, with the cells as VASP had relaxed them. The ions' part of κ is VASP's, with Born charges from a finite field at one k-point. The spectrum is VASP's, of independent electrons on a 3×3×3 mesh, with the empty bands raised by HSE06's shift. Tauc's line is fitted where α is 30,000 to 200,000 per cm, and no gap is given where it ends well below the cells' lowest transitions. The index is at 633 nm, from our DFT code's ε∞, with that spectrum's dispersion.", "check_against_measurements": {"summary": "Against measurements on dense films and bulk glasses of oxides and oxynitrides, this method's mean error, and its root-mean-square error in a change, were: density 1% low and 5% (45 cases); Young's modulus 18% low and 21% (29 cases); index 1% high and 3% (34 cases); dielectric constant κ 3% low and 37% (76 cases); Tauc gap 13% low and 23% (31 cases, and 1 with no value). Over amorphous materials of all sorts, they were 1% high and 2% for 50 bond lengths, and 1% high and 13% for 53 coordination numbers. No formation energy or thermal conductivity was compared. Those cases had ε∞ from VASP's finite field at one k-point, so the index and κ with our DFT code's ε∞ haven't been compared with measurements.", "properties": {"density": {"bar": "met", "least_change_taken_as_resolved": "12%"}, "Young's modulus": {"bar": "missed, with an error in a change of 21% (23% among films), against a bar of 11% and 64% for predicting no change", "least_change_taken_as_resolved": "26%"}, "refractive index": {"bar": "missed, with an error in a change of 4.1% among films, against a bar of 3.5% and 19% for predicting no change", "least_change_taken_as_resolved": "7%"}, "dielectric constant κ": {"bar": "missed, with an error in a change of 37% (45% among films), against a bar of 15% and 90% for predicting no change", "least_change_taken_as_resolved": "57%"}, "mean bond length": {"bar": "missed, with an error in a change of 2.7% among films, against a bar of 2% and 22% for predicting no change", "least_change_taken_as_resolved": "4%"}, "mean coordination number": {"bar": "missed, with an error in a change of 13% (15% among films), against a bar of 10% and 69% for predicting no change", "least_change_taken_as_resolved": "17%"}}}, "atoms_in_the_cell": {"Ge": 5, "In": 16, "Mg": 6, "O": 64, "Sn": 12}, "density_g_per_cm3": 5.987, "youngs_modulus_gpa": 106.359, "mean_coordination": 5.462, "mean_bond_length_angstrom": 2.07, "formation_energy_ev_per_atom": -1.895, "static_dielectric_constant": 15.534, "refractive_index": 2.045, "bulk_modulus_gpa": 101.705, "shear_modulus_gpa": 40.114, "electronic_dielectric_constant": 3.993, "hse06_gap_between_levels_at_gamma_ev": 2.333, "failures": [], "structure_from_the_learned_potential": {"cubic_cell_side_angstrom": 11.021, "positions_angstrom": {"Ge": [[0.304, 10.068, 9.441], [4.579, 6.404, 7.374], [4.679, 0.328, 7.691], [10.537, 5.71, 2.787], [8.557, 10.56, 10.611]], "In": [[10.03, 2.532, 1.55], [1.759, 1.326, 6.561], [4.364, 3.288, 8.542], [2.094, 9.176, 6.885], [1.176, 4.278, 7.933], [9.756, 3.168, 5.099], [7.303, 4.031, 3.284], [10.923, 10.607, 1.762], [7.036, 8.374, 6.374], [5.011, 6.12, 1.254], [1.968, 1.495, 10.119], [7.425, 0.653, 2.817], [7.718, 4.643, 7.313], [8.367, 8.128, 1.534], [10.836, 7.28, 10.528], [3.113, 9.869, 1.147]], "Mg": [[2.065, 7.161, 1.753], [9.826, 1.659, 8.004], [2.266, 6.282, 5.021], [4.573, 0.035, 4.633], [5.151, 0.797, 10.802], [7.273, 1.612, 6.153]], "O": [[3.948, 7.628, 2.272], [2.554, 3.458, 9.714], [7.536, 9.073, 10.425], [6.006, 7.321, 7.905], [5.414, 2.745, 10.202], [6.011, 1.569, 1.564], [3.831, 0.985, 9.065], [3.363, 0.989, 0.8], [8.22, 9.974, 6.636], [0.543, 1.396, 2.526], [5.558, 1.736, 7.179], [6.369, 4.574, 1.304], [8.657, 3.166, 0.086], [3.043, 5.734, 0.546], [5.537, 4.569, 7.029], [3.378, 7.856, 8.011], [4.712, 9.882, 10.81], [5.587, 8.838, 5.011], [10.405, 8.22, 5.672], [3.699, 5.408, 8.541], [0.376, 5.944, 1.068], [10.116, 10.023, 3.69], [1.118, 5.964, 6.641], [8.881, 5.024, 2.149], [2.633, 4.438, 4.365], [9.782, 0.028, 9.3], [5.277, 3.635, 3.685], [0.709, 2.568, 5.215], [4.125, 6.148, 5.701], [6.401, 0.782, 4.592], [3.064, 3.137, 6.839], [8.079, 2.5, 7.976], [6.617, 7.135, 2.255], [1.111, 5.711, 9.604], [8.831, 6.785, 10.919], [3.345, 1.681, 3.976], [1.383, 9.161, 2.274], [4.929, 7.108, 10.38], [0.408, 2.807, 11.016], [1.036, 10.79, 10.912], [7.693, 3.619, 5.391], [2.783, 3.415, 1.819], [5.672, 9.933, 7.957], [8.243, 6.598, 6.591], [0.024, 8.461, 8.847], [7.256, 9.649, 2.449], [1.576, 10.625, 8.374], [1.113, 6.543, 3.433], [0.758, 10.609, 5.899], [9.951, 4.445, 7.153], [0.215, 4.004, 2.621], [3.505, 10.947, 6.39], [0.686, 2.206, 8.155], [9.876, 9.263, 0.364], [2.142, 8.293, 5.062], [4.37, 10.284, 2.836], [9.977, 5.261, 4.502], [9.923, 7.459, 2.79], [8.684, 2.384, 3.199], [7.183, 0.609, 10.116], [9.012, 0.501, 1.109], [9.359, 1.278, 6.072], [7.31, 4.684, 9.419], [1.988, 8.15, 10.944]], "Sn": [[0.452, 8.442, 3.937], [9.831, 10.375, 5.644], [2.928, 6.839, 9.774], [5.74, 8.742, 9.579], [10.195, 6.28, 6.225], [5.54, 8.676, 3.053], [1.659, 2.859, 3.488], [4.272, 4.035, 5.393], [1.598, 4.352, 0.323], [7.299, 2.588, 9.768], [8.024, 5.062, 0.268], [4.302, 2.159, 2.268]]}}, "structure_relaxed_by_dft": {"cubic_cell_side_angstrom": 10.997, "positions_angstrom": {"Ge": [[0.304, 10.028, 9.44], [4.582, 6.385, 7.349], [4.679, 0.328, 7.668], [10.506, 5.701, 2.778], [8.536, 10.534, 10.576]], "In": [[10.009, 2.519, 1.54], [1.763, 1.322, 6.546], [4.36, 3.29, 8.532], [2.078, 9.147, 6.891], [1.172, 4.263, 7.907], [9.736, 3.156, 5.07], [7.288, 4.042, 3.283], [10.896, 10.577, 1.763], [7.025, 8.357, 6.37], [4.988, 6.093, 1.27], [1.96, 1.482, 10.072], [7.42, 0.645, 2.816], [7.703, 4.637, 7.296], [8.34, 8.108, 1.519], [10.812, 7.255, 10.497], [3.097, 9.861, 1.136]], "Mg": [[2.052, 7.147, 1.749], [9.808, 1.655, 7.978], [2.275, 6.279, 5.001], [4.552, 0.037, 4.62], [5.145, 0.792, 10.776], [7.256, 1.625, 6.137]], "O": [[3.928, 7.602, 2.286], [2.556, 3.45, 9.696], [7.516, 9.042, 10.41], [6.009, 7.298, 7.904], [5.399, 2.743, 10.196], [6.014, 1.559, 1.555], [3.835, 0.991, 9.042], [3.361, 0.996, 0.788], [8.197, 9.961, 6.646], [0.551, 1.386, 2.529], [5.546, 1.75, 7.155], [6.345, 4.548, 1.301], [8.65, 3.163, 0.069], [3.033, 5.724, 0.546], [5.526, 4.563, 7.012], [3.384, 7.846, 7.997], [4.699, 9.855, 10.783], [5.575, 8.818, 5.007], [10.366, 8.206, 5.656], [3.694, 5.395, 8.523], [0.372, 5.918, 1.064], [10.08, 10.015, 3.681], [1.131, 5.957, 6.622], [8.852, 5.022, 2.137], [2.624, 4.433, 4.359], [9.765, 0.029, 9.27], [5.26, 3.649, 3.662], [0.714, 2.572, 5.217], [4.131, 6.138, 5.669], [6.381, 0.79, 4.583], [3.05, 3.134, 6.828], [8.062, 2.496, 7.949], [6.603, 7.097, 2.266], [1.102, 5.697, 9.572], [8.812, 6.763, 10.879], [3.343, 1.677, 3.974], [1.39, 9.142, 2.272], [4.922, 7.088, 10.376], [0.404, 2.795, 10.984], [1.037, 10.766, 10.909], [7.671, 3.624, 5.377], [2.778, 3.413, 1.817], [5.67, 9.908, 7.937], [8.231, 6.591, 6.592], [0.04, 8.428, 8.794], [7.231, 9.623, 2.436], [1.593, 10.606, 8.389], [1.105, 6.528, 3.429], [0.739, 10.585, 5.922], [9.943, 4.433, 7.154], [0.195, 3.982, 2.632], [3.494, 10.918, 6.374], [0.687, 2.19, 8.143], [9.876, 9.237, 0.327], [2.133, 8.281, 5.06], [4.358, 10.266, 2.823], [9.941, 5.258, 4.498], [9.896, 7.457, 2.775], [8.662, 2.384, 3.188], [7.159, 0.602, 10.079], [8.992, 0.495, 1.101], [9.331, 1.279, 6.047], [7.278, 4.682, 9.391], [1.969, 8.139, 10.91]], "Sn": [[0.451, 8.428, 3.929], [9.797, 10.35, 5.636], [2.923, 6.822, 9.752], [5.727, 8.712, 9.557], [10.181, 6.267, 6.22], [5.52, 8.649, 3.049], [1.655, 2.853, 3.484], [4.264, 4.018, 5.379], [1.6, 4.333, 0.319], [7.28, 2.582, 9.741], [7.99, 5.05, 0.262], [4.301, 2.154, 2.255]]}}, "run_times": ["r²SCAN response to a field in our DFT code, 4 runs (100 to 103 atoms): 27 to 33 s each on one H100."]}